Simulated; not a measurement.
{"formula": "MgPd5P", "space_group": "P4/mmm", "property": "dilute substitutional solute", "of": {"solute": "F", "on_the_site_of": "P"}, "method": {"name": "r²SCAN supercell, relaxed in a fixed cell and corrected for its strain", "program": "dft", "known_error": "In pure non-magnetic metals, plain r²SCAN missed 22 measured heats of solution by 0.13 eV on average and up to 0.5, 32 changes of volume by 0.6 Å³ and up to 3.8, with transition metals' the worst, and 18 bindings with a vacancy by 0.07 eV and up to 0.2, and all three heats at saturation were 0.3 to 0.7 eV too high; no compound was checked."}, "notes": ["One atom of F took the place of one of P in a supercell of 56 atoms that repeats every 10.4 Å, and the atoms were relaxed in the fixed cell."], "structure": {"cell": {"a": 3.907, "c": 6.91}, "sites": [["Mg", "1a", 0, 0, 0], ["Pd", "1c", 0.5, 0.5, 0], ["Pd", "4i", 0, 0.5, 0.2962], ["P", "1d", 0.5, 0.5, 0.5]], "relaxed_in": "r²SCAN", "starting_structure": "a calculated one from the Materials Project"}, "values": {"replaces": "P", "heat_of_solution_from_its_element_eV": -0.3, "chemical_potential_of_the_replaced_atom_for_that_heat_from_its_element_eV": -2.25, "heat_of_solution_at_saturation_eV": 4.53, "change_of_volume_Å3_per_solute_atom": 0.2}, "ground_state": {"method": "r²SCAN", "program": "dft", "energy_above_hull_meV_per_atom": 0, "magnetic_order": "none"}, "notes_on_the_results": {"notes": ["Its heat of solution on P is −0.30 eV, counted from F₂ molecules, so dissolving it gives off heat. That is for the growth of the host that favours the solute most, with a chemical potential, counted from the element at 0 K, of −2.25 eV for P, in equilibrium with solid MgPd₅ from Alexandria. At saturation the heat on P is 4.53 eV, with chemical potentials, counted from the elements at 0 K, of −4.77 eV for F and −2.19 eV for P, in equilibrium with solid MgF₂ from the Materials Project, solid MgPd₇ (structure by analogy) and solid Pd₆P from the Materials Project. That heat depends on how stable solid MgPd₇ really is, for which only a predicted structure was used. The higher the heat at saturation, the less dissolves there. The other elements' sites weren't calculated, and may be cheaper.", "Relaxing moves the nearest atoms: 8 Pd by 0.06 Å outwards. The F stays on the site, and as nearest neighbours has 8 Pd at 2.47 Å. By the cell's stress and the host's bulk modulus, each atom of F would hardly change the crystal's volume, by 0.2 Å³. This state has no moments, and no run started with one on the solute.", "No site between the atoms was calculated. The cell was relaxed again after the F had been pushed 0.3 Å off its place, so that no symmetry could hold it. That gained no more than 0.02 eV. A lower form may still have been missed. Zero-point motion and the entropy of vibrations are left out."]}, "run_times": {"this_property": ["Choice of a supercell: 2 s on 16 vCPUs (AMD EPYC).", "r²SCAN single point, 3 runs (7 atoms, 1,536 k-points): 18 to 22 s each on 4 vCPUs (AMD EPYC), summing to 58 s.", "r²SCAN single point, 2 runs (56 atoms): 28 s (16 k-points, spin-polarised) and 71 s (192 k-points) on 16 vCPUs (AMD EPYC).", "r²SCAN relaxation in a fixed cell, 3 runs (56 atoms, 16 k-points): from 18 s (4 steps) to 56 s (5 steps) on 16 vCPUs (AMD EPYC), summing to 93 s.", "Together these used 56 vCPU-minutes.", "Its runs, timed or not, include those on the perfect crystal, but not any shared ones behind its elements' energies and its competing phases."]}}